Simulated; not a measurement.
{"material": "amorphous SiO₂/largely crystalline HfO₂ with an oxide layer of 75% Ba and 25% Mg", "family": "dipole layers between amorphous silica and largely crystalline hafnia", "design": {"dopant": "Ba", "codopant": "Mg", "share": 25}, "added_cations_1e14_per_cm2": {"Ba": 5.44, "Mg": 1.81}, "method": "Learned potentials made this structure. NEP89 quenched the two films, and PET-MAD relaxed them, and then, with every mass set to 25 u, melted the middle of the stack at 5000 K, held it at 3200 K for 4.5 ps, cooled it to 1400 K in 9 ps and then to 100 K, and relaxed it. r²SCAN at 500 eV (PAW, Γ point, dipole correction) then relaxed it for up to 12 steps, towards 0.12 eV/Å. Atoms tagged 0 stayed where the potentials put them, and those tagged 2 moved as one body. The undoped stacks' and crystalline oxides' values were calculated beforehand in the DFT code, with the same PAW files. A threshold shift is the vacuum step of a blank, which is the same stack with a layer of HfO₂, less this stack's.", "check_against_measurements": "This method missed its check: for six elements, differences between mean shifts were 0.32 V off, where 0.25 was allowed and predicting no change gives 0.44. That supports a large change's direction, and not its size. The other quantities are unchecked. No measured shift was compared for Ba.", "limits": "There is no silicon channel, gate metal or fixed charge, and the layer was put at the interface by hand. The potentials have no explicit long-range electrostatics. PET-MAD's energies favour large dipoles more than r²SCAN's do, so it probably exaggerates differences between layers. The slab's free faces can set its gap. The melt's height is fixed by an assumed volume for each oxide, which the added thickness mostly repeats.", "note": "This is one small glass. Its step scatters from glass to glass by 0.6 to 1.2 V, depending on the layer, so only the mean of many is a prediction. A state's shares are as the DFT code divides it among the atoms, and another division would give other shares.", "zero_of_the_shifts": "The blank only adds HfO₂ to HfO₂, which should shift nothing, yet its vacuum step lies 0.26 ± 0.05 V from that of the stack with no layer, for an unknown cause. So the zero of these shifts is unsure by about that much, and those from the blank were mostly more negative than the measured ones.", "threshold_shift_of_all_cells_V": {"mean": -1.314, "standard_error": 0.082, "cells": 126, "mean_from_the_stack_with_no_layer": -1.048}, "r2SCAN": {"vacuum_step_hafnia_less_silica_eV": 1.031, "slab_gap_eV": 3.232, "highest_filled_state_shares": {"Si": 0.0, "O": 0.95, "Hf": 0.05, "Ba": 0.0, "Mg": 0.0}, "lowest_empty_state_shares": {"Si": 0.15, "O": 0.7, "Hf": 0.0, "Ba": 0.14, "Mg": 0.01}, "threshold_shift_V": -3.336, "largest_force_left_eV_per_angstrom": 0.083, "dopants": {"Ba": {"effective_coordination_number": 5.77, "oxygen_bond_angstrom": 2.736, "share_of_its_oxygens_on_Si": 0.58, "share_of_its_oxygens_on_Hf": 0.58}, "Mg": {"effective_coordination_number": 3.81, "oxygen_bond_angstrom": 2.032, "share_of_its_oxygens_on_Si": 0.5, "share_of_its_oxygens_on_Hf": 0.5}}, "Si_O_Si_bridges": 42, "oxygens_on_one_Si": 12, "O_O_bonds": 0}, "structure_from_the_learned_potentials": {"cell_angstrom": [10.5, 10.5, 29.0], "elements": "Si O Si Si Si O O Si O O Si O O O O O Si O Si O O O O Si O Si Si O O O O Si O O O Si Si Si O O O Si Si Si Si O Si O O O O O O Si O O Si O O O O O O O O O Si O O Si O O Hf Hf O O O O Hf O Hf O O O O O O O Hf O O O O Hf Hf O O O Hf Hf O O Hf Hf O O O Hf O O O O O O O Hf Hf O Hf O O O O O O O O Hf O Hf O Hf Hf O O Hf O Hf O Hf O Hf Hf O Ba Mg Ba O O O O O O Ba O Ba Mg O Ba Ba", "tags": "0001010000011000011101010110001101000011101101101010110000110100111010112122212111221112112122221221222122112211222122111122111212112112212211111111111111111111", "positions_angstrom": [[4.517, 4.554, 6.031], [3.075, 4.313, 6.725], [4.161, 9.939, 6.049], [7.005, 8.28, 12.263], [8.043, 7.101, 6.114], [6.346, 4.77, 11.496], [4.951, 3.144, 5.375], [3.866, 0.668, 8.529], [1.1, 3.578, 8.391], [8.564, 9.489, 8.48], [5.426, 1.963, 6.392], [9.998, 9.811, 10.697], [0.259, 10.033, 13.277], [9.339, 2.092, 8.12], [1.422, 2.11, 6.284], [8.844, 5.83, 5.518], [1.598, 0.598, 6.865], [7.024, 0.826, 15.955], [3.033, 0.933, 11.23], [7.676, 8.522, 10.776], [9.036, 8.365, 6.176], [8.278, 3.232, 12.285], [6.899, 2.22, 6.957], [0.329, 3.284, 14.667], [2.257, 0.732, 8.343], [6.868, 3.89, 12.735], [8.991, 8.795, 9.908], [7.51, 6.721, 7.612], [4.508, 1.939, 7.746], [8.569, 0.456, 6.223], [1.392, 5.702, 10.415], [7.679, 6.381, 14.461], [5.689, 4.797, 7.138], [0.85, 7.826, 11.807], [2.621, 10.382, 5.829], [6.006, 6.187, 7.911], [9.541, 4.578, 6.233], [8.461, 1.982, 6.738], [5.651, 7.384, 11.856], [5.658, 6.253, 9.466], [7.957, 7.236, 13.104], [9.264, 9.726, 7.013], [5.398, 5.986, 11.062], [0.165, 6.556, 10.961], [1.624, 3.633, 6.838], [2.079, 10.055, 11.303], [0.614, 9.487, 11.856], [5.227, 0.574, 5.577], [7.18, 4.826, 14.005], [0.638, 4.596, 5.974], [9.824, 7.372, 9.79], [5.017, 7.252, 7.19], [2.41, 2.299, 10.785], [4.306, 2.349, 13.495], [9.304, 4.631, 7.867], [4.519, 5.859, 5.04], [5.155, 7.275, 5.563], [0.322, 10.137, 7.057], [6.452, 6.858, 15.349], [4.305, 1.912, 15.04], [6.736, 7.377, 5.179], [9.002, 6.202, 15.393], [4.384, 8.617, 5.142], [4.37, 9.854, 7.688], [9.419, 2.848, 15.401], [9.908, 3.421, 10.346], [9.695, 3.919, 11.867], [8.979, 3.137, 5.716], [4.154, 0.409, 10.088], [10.008, 3.449, 8.752], [3.784, 1.007, 12.679], [0.234, 3.35, 12.981], [3.629, 3.007, 22.439], [1.861, 1.793, 19.873], [8.872, 1.596, 21.954], [3.631, 1.634, 23.914], [1.882, 4.125, 22.137], [4.035, 8.148, 20.297], [0.13, 3.01, 22.435], [3.288, 0.486, 19.798], [5.561, 6.746, 19.817], [1.856, 2.62, 17.893], [5.377, 1.596, 21.953], [3.627, 6.894, 23.885], [10.098, 5.578, 20.128], [9.74, 7.48, 17.835], [7.117, 8.034, 20.291], [1.884, 9.381, 22.125], [3.467, 3.917, 18.187], [5.101, 2.921, 17.697], [7.129, 4.455, 23.958], [1.668, 5.59, 18.325], [3.626, 4.452, 23.96], [0.132, 8.264, 22.406], [5.377, 5.603, 23.523], [8.878, 4.122, 22.143], [0.083, 8.31, 20.265], [3.635, 9.69, 23.944], [8.882, 0.34, 23.531], [8.936, 7.168, 19.786], [5.377, 4.122, 22.148], [0.131, 4.455, 23.952], [7.132, 8.261, 22.41], [3.081, 6.885, 17.698], [0.128, 6.894, 23.877], [5.375, 6.85, 21.931], [3.866, 5.278, 16.689], [9.024, 3.97, 19.574], [5.386, 9.379, 22.128], [1.881, 6.854, 21.927], [4.194, 10.108, 16.848], [7.426, 2.843, 20.287], [7.126, 1.636, 23.915], [0.133, 9.692, 23.944], [0.131, 1.636, 23.905], [0.026, 1.852, 17.118], [3.633, 8.262, 22.407], [7.126, 6.895, 23.886], [5.307, 1.214, 16.67], [3.207, 3.289, 20.15], [9.711, 5.547, 11.838], [0.164, 3.029, 20.34], [8.873, 6.851, 21.928], [7.136, 9.691, 23.949], [9.713, 4.397, 17.682], [0.005, 10.422, 16.62], [6.049, 0.271, 18.66], [1.881, 5.603, 23.516], [8.73, 9.769, 18.935], [7.126, 3.008, 22.441], [1.806, 7.107, 16.125], [7.748, 0.914, 19.496], [8.879, 5.602, 23.518], [3.457, 3.641, 13.081], [7.48, 5.629, 19.255], [5.384, 0.34, 23.532], [1.885, 1.598, 21.952], [0.145, 5.925, 16.684], [8.882, 9.38, 22.126], [1.885, 0.34, 23.53], [8.721, 2.087, 18.214], [4.185, 9.597, 18.868], [0.248, 9.304, 18.451], [4.016, 5.581, 19.297], [8.431, 0.778, 13.799], [1.566, 5.448, 20.347], [3.348, 5.828, 14.347], [5.082, 7.711, 18.059], [1.216, 2.068, 15.262], [2.28, 8.77, 18.233], [3.846, 5.706, 11.228], [0.452, 0.72, 18.958], [6.759, 9.593, 13.067], [7.227, 4.203, 16.682], [5.916, 2.65, 13.116], [2.171, 10.235, 15.1], [2.581, 4.154, 11.255], [0.905, 4.711, 15.169], [3.017, 7.779, 9.833], [7.274, 8.789, 16.827]]}, "structure_after_r2SCAN": {"cell_angstrom": [10.5, 10.5, 29.0], "elements": "Si O Si Si Si O O Si O O Si O O O O O Si O Si O O O O Si O Si Si O O O O Si O O O Si Si Si O O O Si Si Si Si O Si O O O O O O Si O O Si O O O O O O O O O Si O O Si O O Hf Hf O O O O Hf O Hf O O O O O O O Hf O O O O Hf Hf O O O Hf Hf O O Hf Hf O O O Hf O O O O O O O Hf Hf O Hf O O O O O O O O Hf O Hf O Hf Hf O O Hf O Hf O Hf O Hf Hf O Ba Mg Ba O O O O O O Ba O Ba Mg O Ba Ba", "tags": "0001010000011000011101010110001101000011101101101010110000110100111010112122212111221112112122221221222122112211222122111122111212112112212211111111111111111111", "positions_angstrom": [[4.517, 4.554, 6.031], [3.075, 4.313, 6.725], [4.161, 9.939, 6.049], [6.837, 8.514, 12.171], [8.043, 7.101, 6.114], [6.284, 4.95, 11.533], [4.951, 3.144, 5.375], [3.866, 0.668, 8.529], [1.1, 3.578, 8.391], [8.564, 9.489, 8.48], [5.426, 1.963, 6.392], [9.936, 9.919, 10.7], [0.129, 10.197, 13.287], [9.339, 2.092, 8.12], [1.422, 2.11, 6.284], [8.844, 5.83, 5.518], [1.598, 0.598, 6.865], [6.785, 1.129, 15.948], [2.991, 1.063, 11.224], [7.56, 8.676, 10.699], [9.036, 8.365, 6.176], [8.168, 3.399, 12.292], [6.899, 2.22, 6.957], [0.114, 3.619, 14.668], [2.257, 0.732, 8.343], [6.788, 4.095, 12.795], [8.938, 8.884, 9.938], [7.51, 6.721, 7.612], [4.508, 1.939, 7.746], [8.569, 0.456, 6.223], [1.31, 5.812, 10.48], [7.461, 6.706, 14.409], [5.689, 4.797, 7.138], [0.774, 7.965, 11.835], [2.621, 10.382, 5.829], [6.006, 6.187, 7.911], [9.541, 4.578, 6.233], [8.461, 1.982, 6.738], [5.497, 7.594, 11.718], [5.664, 6.262, 9.445], [7.783, 7.478, 13.014], [9.264, 9.726, 7.013], [5.328, 6.12, 11.039], [0.086, 6.681, 10.995], [1.624, 3.633, 6.838], [2.003, 10.208, 11.345], [0.53, 9.635, 11.888], [5.227, 0.574, 5.577], [7.099, 5.096, 14.009], [0.638, 4.596, 5.974], [9.767, 7.473, 9.808], [5.017, 7.252, 7.19], [2.414, 2.42, 10.689], [4.18, 2.581, 13.496], [9.304, 4.631, 7.867], [4.519, 5.859, 5.04], [5.155, 7.275, 5.563], [0.322, 10.137, 7.057], [6.169, 7.185, 15.194], [4.083, 2.188, 15.038], [6.736, 7.377, 5.179], [8.742, 6.656, 15.391], [4.384, 8.617, 5.142], [4.37, 9.854, 7.688], [9.174, 3.198, 15.334], [9.84, 3.504, 10.34], [9.586, 4.062, 11.85], [8.979, 3.137, 5.716], [4.107, 0.446, 10.099], [10.008, 3.449, 8.752], [3.737, 1.217, 12.657], [0.137, 3.563, 12.972], [3.29, 3.531, 22.391], [1.547, 2.289, 19.846], [8.533, 2.12, 21.906], [3.292, 2.159, 23.865], [1.543, 4.649, 22.089], [3.687, 8.605, 20.244], [-0.209, 3.534, 22.386], [2.944, 0.946, 19.739], [5.259, 7.196, 19.803], [1.551, 3.134, 17.882], [5.039, 2.12, 21.905], [3.288, 7.418, 23.836], [9.77, 6.072, 20.087], [9.45, 7.938, 17.785], [6.778, 8.54, 20.234], [1.545, 9.905, 22.077], [3.206, 4.348, 18.174], [4.819, 3.351, 17.626], [6.791, 4.979, 23.909], [1.357, 6.107, 18.293], [3.287, 4.976, 23.911], [-0.206, 8.789, 22.357], [5.039, 6.127, 23.475], [8.539, 4.646, 22.094], [-0.243, 8.806, 20.214], [3.296, 10.215, 23.895], [8.544, 0.864, 23.483], [8.606, 7.658, 19.757], [5.038, 4.647, 22.099], [-0.207, 4.979, 23.904], [6.793, 8.785, 22.361], [2.809, 7.334, 17.643], [-0.21, 7.419, 23.829], [5.036, 7.374, 21.883], [3.565, 5.699, 16.646], [8.716, 4.451, 19.535], [5.048, 9.903, 22.08], [1.543, 7.378, 21.879], [3.985, 10.489, 16.831], [7.1, 3.357, 20.221], [6.788, 2.161, 23.866], [-0.205, 10.216, 23.895], [-0.207, 2.16, 23.856], [-0.257, 2.269, 17.116], [3.295, 8.786, 22.359], [6.788, 7.419, 23.838], [5.098, 1.586, 16.693], [2.934, 3.744, 20.129], [9.57, 5.688, 11.804], [-0.167, 3.501, 20.287], [8.535, 7.375, 21.88], [6.797, 10.216, 23.9], [9.419, 4.856, 17.628], [-0.339, 10.844, 16.555], [5.75, 0.753, 18.68], [1.542, 6.127, 23.468], [8.43, 10.262, 18.885], [6.788, 3.532, 22.392], [1.552, 7.533, 16.035], [7.466, 1.393, 19.508], [8.54, 6.126, 23.47], [3.327, 3.852, 13.037], [7.157, 6.142, 19.177], [5.046, 0.864, 23.484], [1.546, 2.122, 21.904], [-0.124, 6.371, 16.668], [8.543, 9.904, 22.078], [1.546, 0.865, 23.481], [8.429, 2.551, 18.197], [3.882, 10.057, 18.865], [-0.056, 9.752, 18.399], [3.722, 6.036, 19.244], [8.296, 0.96, 13.925], [1.231, 6.007, 20.314], [2.994, 6.098, 14.321], [4.787, 8.149, 18.038], [1.008, 2.443, 15.312], [1.98, 9.245, 18.126], [3.777, 5.83, 11.148], [0.195, 1.171, 18.881], [6.576, 9.859, 12.908], [6.945, 4.628, 16.684], [5.802, 2.891, 13.188], [1.931, 10.519, 15.22], [2.523, 4.273, 11.242], [0.609, 5.093, 15.119], [2.977, 7.953, 9.99], [6.948, 9.11, 16.84]]}, "run_times": ["melt and quench of 2 cells with the learned potential PET-MAD, 64 runs (160 atoms): 1,938 to 5,224 s each on 4 vCPUs (AMD EPYC, Intel Xeon).", "r²SCAN relaxation, 127 runs (160 atoms): 118 to 1,087 s each on 16 vCPUs (AMD EPYC, Intel Xeon).", "HSE06 single point, 4 runs (160 atoms): 480 to 941 s each on 16 vCPUs (AMD EPYC, Intel Xeon)."]}